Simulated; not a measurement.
{"formula": "VCo4Ga5", "space_group": "P4/mmm", "property": "plasma frequency and Fermi velocity", "method": {"name": "r²SCAN", "program": "The DFT code and BoltzTraP2 26.3.1", "known_error": "In our tests on 28 metals, its plasma frequencies missed the measured ones by 13% in the median and were mostly too high, most of all in the magnets Fe and FeSn, at 1.7 and 2.6 times the measured."}, "notes": ["BoltzTraP2 interpolated the bands from 98 irreducible k-points. The sums over the Fermi surface are at 300 K, without spin–orbit coupling. The plasma frequency is Drude's, unscreened. All electrons are taken to have one mean free path λ, which isn't calculated. Correlations that make electrons heavier are left out.", "These are the figures of the magnetic order that is given, and can change much with that order.", "The remaining notes are on the crystal's structure and ground state.", "r²SCAN puts the magnetic metals Cr, Fe and Co too low in energy beside many of their compounds, so one that has been made can seem unstable, most of all where that element is among its competing phases.", "r²SCAN can give a metal moments that are too large, or that the real one lacks, and can choose the wrong order."], "values": {"plasma_frequency_eV": 2.78, "rms_fermi_velocity_1e5_m_per_s": 3.96, "resistivity_times_mean_free_path_1e-16_ohm_m2": 26.2, "lowest_plasma_frequency_eV": 2.19, "highest_plasma_frequency_eV": 3.04, "resistivity_times_mean_free_path_along_best_axis_1e-16_ohm_m2": 22.0, "resistivity_times_mean_free_path_along_worst_axis_1e-16_ohm_m2": 42.3}, "structure": {"cell": {"a": 2.773, "c": 15.914}, "sites": [["V", "1a", 0, 0, 0], ["Co", "2g", 0, 0, 0.2179], ["Co", "2g", 0, 0, 0.4062], ["Ga", "1d", 0.5, 0.5, 0.5], ["Ga", "2h", 0.5, 0.5, 0.1212], ["Ga", "2h", 0.5, 0.5, 0.3111]], "relaxed_in": "r²SCAN", "starting_structure": "a calculated one from the Alexandria database"}, "ground_state": {"method": "r²SCAN", "program": "dft", "energy_above_hull_meV_per_atom": 58, "magnetic_order": "antiferromagnetic"}, "notes_on_the_results": {"notes": ["The plasma frequency is 3.04 eV in the ab plane and 2.19 along c, with a root mean square of 2.78. On their own k-mesh, these sums have 0.23 states per eV and atom at the Fermi level.", "The resistivity times λ is 22.0 × 10⁻¹⁶ Ω m² in the ab plane and 42.3 along c, with a harmonic mean of 26.2."]}, "run_times": {"this_property": ["r²SCAN single point with band energies, 3 runs (20 atoms, 392 k-points, spin-polarised): from 25 s (bands at 44 k-points) to 1.7 min (bands at 320 k-points) on 16 vCPUs (AMD EPYC), summing to 2.8 min.", "BoltzTraP2, band interpolation and Boltzmann transport, 2 runs (20 atoms, 30 bands): 5 s (44 irreducible k-points) and 6 s (98 irreducible k-points) on 4 vCPUs (AMD EPYC).", "Together these used 45 vCPU-minutes."]}}